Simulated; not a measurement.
{"formula": "C21H15NS2", "space_group": "P-1", "property": "orbital make-up of the electronic states", "method": {"name": "r²SCAN+rVV10, with Löwdin's projections of the states", "program": "our DFT code", "known_error": "In our tests on 61 crystals, our DFT code and VASP agreed within 0.05 eV on a centre and 1 point on a share nine times in ten, but another choice of orbitals often changes a share by 10 to 60% of itself, and typically moves a centre by 0.1 eV, or by 0.3 for an early metal's d and 0.7 for a metal's p."}, "notes": ["Our DFT code projects the states on free atoms' orbitals, made orthogonal by Löwdin's method, and our own script averages over energy, so counts and shares are approximate.", "A shell's centre is the mean energy of the middle 80% of its filled states, over all its element's atoms, and its marks are the means around their 10% and 90% points. Its count includes its share of the bonds, so a formally empty shell has one too.", "What a shell has below the lowest energy that is counted, as in the 2s bands of N, O and F, is left out, so its count can be short.", "Energies are from the valence-band top, and states are counted down to −12 eV. A shell may have gaps between its marks, so its centre is a mean and needn't be a level. Weight in a distant band can pull a mark far out, and the centre too.", "The shares of the highest filled and the lowest empty state are means over any states that are degenerate with them. Those within 0.3 eV can differ, since a flatter band nearby can outweigh that state.", "The rest of the states lies in shells that aren't named, such as most elements' outer s, or in no orbital, as between the atoms.", "The remaining notes are on the crystal's structure and ground state.", "In a crystal of molecules, the gap in r²SCAN+rVV10 was typically 35 to 45% narrower than by G₀W₀ in our tests."], "values": {"filled_shells": {"C 2p": {"electrons_per_atom": 2.8, "centre_eV": -4.96, "lower_mark_eV": -9.6, "upper_mark_eV": -1.2}, "H 1s": {"electrons_per_atom": 0.7, "centre_eV": -5.99, "lower_mark_eV": -10.0, "upper_mark_eV": -3.3}, "N 2p": {"electrons_per_atom": 3.5, "centre_eV": -3.8, "lower_mark_eV": -8.8, "upper_mark_eV": -1.2}, "S 3p": {"electrons_per_atom": 3.9, "centre_eV": -3.42, "lower_mark_eV": -7.6, "upper_mark_eV": -0.4}}, "shares_within_0.3_eV_of_the_valence_band_top_percent": {"C 2p": 62, "S 3p": 31, "N 2p": 4, "the rest": 2}, "shares_within_0.3_eV_of_the_conduction_band_bottom_percent": {"C 2p": 75, "N 2p": 11, "S 3p": 8, "the rest": 5}, "shares_of_the_highest_filled_state_percent": {"C 2p": 69, "S 3p": 23, "N 2p": 6, "the rest": 2}, "shares_of_the_lowest_empty_state_percent": {"C 2p": 74, "N 2p": 12, "S 3p": 8, "the rest": 5}}, "structure": {"cell": {"a": 8.818, "b": 10.293, "c": 10.775, "alpha": 118.72, "beta": 102.9, "gamma": 96.65}, "sites": [["C", "2i", -0.0028, 0.3681, 0.2175], ["C", "2i", 0.0161, 0.8114, 0.0799], ["C", "2i", 0.0314, 0.218, 0.5935], ["C", "2i", 0.0642, 0.3442, 0.003], ["C", "2i", 0.0839, 0.7871, 0.8666], ["C", "2i", 0.071, 0.4327, 0.1514], ["C", "2i", 0.0909, 0.8772, 0.0145], ["C", "2i", 0.093, 0.1775, 0.6932], ["C", "2i", 0.1317, 0.7869, 0.4722], ["C", "2i", 0.2672, 0.2147, 0.7664], ["C", "2i", 0.3188, 0.7269, 0.5957], ["C", "2i", 0.3326, 0.1301, 0.8246], ["C", "2i", 0.3726, 0.3385, 0.7817], ["C", "2i", 0.3554, 0.2648, 0.3462], ["C", "2i", 0.3876, 0.6713, 0.6847], ["C", "2i", 0.4167, 0.7889, 0.5394], ["C", "2i", 0.3997, 0.7118, 0.0936], ["C", "2i", 0.4205, 0.2069, 0.4326], ["C", "2i", 0.4503, 0.3239, 0.2871], ["C", "2i", 0.4632, 0.6262, 0.15], ["C", "2i", 0.4972, 0.166, 0.8932], ["H", "2i", 0.0036, 0.4369, 0.3335], ["H", "2i", 0.1153, 0.2691, 0.559], ["H", "2i", 0.1191, 0.3965, 0.9518], ["H", "2i", 0.14, 0.8373, 0.8144], ["H", "2i", 0.1342, 0.5535, 0.2148], ["H", "2i", 0.1546, 0.9978, 0.0794], ["H", "2i", 0.2526, 0.034, 0.8132], ["H", "2i", 0.2291, 0.2642, 0.3236], ["H", "2i", 0.2712, 0.6831, 0.0393], ["H", "2i", 0.3131, 0.6265, 0.7303], ["H", "2i", 0.3252, 0.41, 0.7433], ["H", "2i", 0.3471, 0.1595, 0.4767], ["H", "2i", 0.3845, 0.5287, 0.1374], ["H", "2i", 0.3946, 0.366, 0.2183], ["H", "2i", 0.4545, 0.9021, 0.064], ["N", "2i", 0.1602, 0.727, 0.5559], ["S", "2i", 0.0401, 0.932, 0.2712], ["S", "2i", 0.3027, 0.8528, 0.4381]], "relaxed_in": "r²SCAN+rVV10", "starting_structure": "a measured one from the Crystallography Open Database"}, "ground_state": {"method": "r²SCAN+rVV10", "program": "our DFT code", "energy_above_hull_meV_per_atom": 193, "magnetic_order": "none"}, "notes_on_the_results": {"notes": ["The remaining notes are on the crystal's structure and ground state.", "Its volume ends 7% smaller than in the measured structure from which it began. The calculation leaves out thermal and zero-point expansion."]}, "run_times": {"this_property": ["Our DFT code, r²SCAN+rVV10 single point with density of states (78 atoms, 3×3×3 k-mesh, 294-point k-mesh for the density of states): 7.5 min on 16 vCPUs (Intel Xeon)."]}}